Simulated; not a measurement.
{"material": "amorphous SiO₂/largely crystalline HfO₂ with an oxide layer of 75% Po and 25% Ra", "family": "dipole layers between amorphous silica and largely crystalline hafnia", "design": {"dopant": "Ra", "codopant": "Po", "share": 75}, "added_cations_1e14_per_cm2": {"Po": 5.44, "Ra": 1.81}, "method": "Learned potentials made this structure. NEP89 quenched the two films, and PET-MAD relaxed them, and then, with every mass set to 25 u, melted the middle of the stack at 5000 K, held it at 3200 K for 4.5 ps, cooled it to 1400 K in 9 ps and then to 100 K, and relaxed it. r²SCAN at 500 eV (PAW, Γ point, dipole correction) then relaxed it for up to 12 steps, towards 0.12 eV/Å. Atoms tagged 0 stayed where the potentials put them, and those tagged 2 moved as one body. The undoped stacks' and crystalline oxides' values were calculated beforehand in the DFT code, with the same PAW files. A threshold shift is the vacuum step of a blank, which is the same stack with a layer of HfO₂, less this stack's.", "check_against_measurements": "This method missed its check: for six elements, differences between mean shifts were 0.32 V off, where 0.25 was allowed and predicting no change gives 0.44. That supports a large change's direction, and not its size. The other quantities are unchecked. No measured shift was compared for Po. No measured shift was compared for Ra.", "limits": "There is no silicon channel, gate metal or fixed charge, and the layer was put at the interface by hand. The potentials have no explicit long-range electrostatics. PET-MAD's energies favour large dipoles more than r²SCAN's do, so it probably exaggerates differences between layers. The slab's free faces can set its gap. The melt's height is fixed by an assumed volume for each oxide, which the added thickness mostly repeats.", "note": "This is one small glass. Its step scatters from glass to glass by 0.6 to 1.2 V, depending on the layer, so only the mean of many is a prediction. A state's shares are as the DFT code divides it among the atoms, and another division would give other shares.", "zero_of_the_shifts": "The blank only adds HfO₂ to HfO₂, which should shift nothing, yet its vacuum step lies 0.26 ± 0.05 V from that of the stack with no layer, for an unknown cause. So the zero of these shifts is unsure by about that much, and those from the blank were mostly more negative than the measured ones.", "threshold_shift_of_all_cells_V": {"mean": -1.266, "standard_error": 0.074, "cells": 126, "mean_from_the_stack_with_no_layer": -0.997}, "r2SCAN": {"vacuum_step_hafnia_less_silica_eV": -0.295, "slab_gap_eV": 3.203, "highest_filled_state_shares": {"O": 0.95, "Si": 0.0, "Hf": 0.04, "Ra": 0.0, "Po": 0.0}, "lowest_empty_state_shares": {"O": 0.48, "Si": 0.01, "Hf": 0.02, "Ra": 0.02, "Po": 0.48}, "threshold_shift_V": -1.1, "largest_force_left_eV_per_angstrom": 0.222, "dopants": {"Po": {"effective_coordination_number": 4.09, "oxygen_bond_angstrom": 2.109, "share_of_its_oxygens_on_Si": 0.2, "share_of_its_oxygens_on_Hf": 0.45}, "Ra": {"effective_coordination_number": 6.42, "oxygen_bond_angstrom": 2.849, "share_of_its_oxygens_on_Si": 0.23, "share_of_its_oxygens_on_Hf": 0.46}}, "Si_O_Si_bridges": 45, "oxygens_on_one_Si": 6, "O_O_bonds": 0}, "structure_from_the_learned_potentials": {"cell_angstrom": [10.5, 10.5, 30.0], "elements": "O O Si O Si O O O O O Si Si O O O O O O O Si O O Si O O O O O Si O O O O Si O Si O Si O O Si O O O Si O O O Si O Si Si Si Si Si O O O O O O O O O Si Si Si Si O Si O Si O O O Hf O O O O O O O Hf Hf O O O O O Hf Hf O O O O O O Hf Hf O O Hf O Hf O O Hf Hf O Hf Hf O O Hf O Hf O O Hf O O O O O O Hf O Hf O O Hf O O O Hf O Hf Hf O O Hf Hf O O O Ra Po O O O Po O O Po O O Po O Po Po O Ra O O O", "tags": "1110110010000111110001001100101010111010100110110100000000110000011111112122121211122221112122111121111112211221122212222121222211221112112221121111111111111111111111", "positions_angstrom": [[4.129, 8.91, 12.169], [10.174, 4.769, 9.702], [2.218, 0.444, 9.704], [2.556, 7.418, 8.93], [1.171, 3.582, 13.674], [1.42, 1.483, 10.69], [2.048, 0.667, 8.103], [3.734, 3.728, 6.17], [1.477, 9.544, 10.092], [0.396, 8.59, 7.886], [4.088, 7.032, 8.58], [5.14, 9.681, 7.051], [4.251, 5.845, 7.492], [2.18, 3.92, 12.455], [7.914, 4.791, 14.029], [9.442, 5.863, 11.99], [0.202, 7.3, 10.12], [4.118, 5.287, 11.658], [7.866, 5.01, 7.78], [4.957, 4.532, 6.854], [5.914, 10.472, 8.252], [8.236, 10.487, 9.534], [1.022, 4.642, 8.743], [4.654, 8.32, 7.79], [6.676, 1.904, 10.69], [6.13, 9.302, 10.468], [7.579, 8.41, 8.081], [7.849, 2.363, 8.52], [0.099, 1.384, 11.754], [9.134, 9.117, 6.009], [0.335, 2.348, 13.047], [1.551, 3.405, 7.831], [6.904, 4.473, 10.072], [1.189, 8.236, 9.234], [5.699, 3.431, 12.689], [9.597, 6.154, 10.428], [10.496, 10.422, 12.432], [7.139, 3.821, 8.6], [7.504, 8.192, 20.767], [9.204, 5.132, 5.638], [3.082, 4.168, 11.14], [6.347, 9.361, 5.975], [3.873, 10.435, 6.378], [2.256, 4.722, 9.846], [5.37, 5.058, 12.686], [7.524, 7.031, 5.894], [4.033, 2.865, 10.78], [1.671, 7.95, 13.218], [2.306, 0.413, 6.52], [3.767, 0.125, 10.09], [7.704, 5.474, 6.232], [7.001, 9.549, 9.076], [0.225, 5.644, 6.025], [2.143, 3.384, 6.29], [7.676, 8.526, 6.456], [5.615, 3.677, 8.071], [6.231, 4.824, 5.825], [2.024, 1.841, 5.786], [5.307, 6.681, 9.651], [9.325, 1.894, 10.878], [0.423, 7.21, 5.569], [0.58, 5.734, 7.619], [1.295, 9.807, 5.854], [1.266, 4.502, 5.46], [0.193, 8.676, 6.294], [6.645, 6.065, 10.39], [9.185, 5.557, 13.553], [8.061, 1.543, 9.937], [8.1, 6.712, 10.018], [5.374, 2.308, 11.55], [5.012, 5.487, 14.195], [4.824, 9.983, 11.194], [9.204, 6.827, 22.705], [6.812, 1.497, 16.093], [7.454, 9.58, 24.478], [5.707, 8.291, 24.099], [9.464, 6.936, 14.467], [2.209, 4.308, 22.515], [7.43, 5.459, 20.889], [3.958, 1.897, 24.537], [1.677, 8.328, 18.455], [0.484, 2.937, 20.558], [9.148, 7.963, 18.71], [9.211, 3.049, 24.103], [0.456, 0.464, 23.004], [5.712, 4.299, 22.518], [0.46, 1.898, 24.532], [2.298, 0.33, 19.0], [5.81, 2.71, 18.812], [3.85, 2.908, 20.363], [9.205, 8.292, 24.097], [9.233, 9.315, 20.404], [3.952, 9.582, 24.473], [7.456, 7.14, 24.525], [9.148, 5.437, 18.898], [0.445, 0.572, 17.119], [5.714, 9.525, 15.444], [2.117, 5.487, 18.88], [7.456, 5.708, 22.998], [7.435, 1.514, 19.358], [7.482, 0.227, 20.919], [9.018, 0.161, 18.868], [7.562, 6.776, 19.352], [1.865, 2.898, 18.422], [2.21, 9.265, 20.363], [3.953, 7.142, 24.524], [3.956, 4.337, 24.47], [2.212, 4.158, 20.388], [0.35, 1.458, 19.061], [0.452, 9.583, 24.469], [3.955, 5.711, 22.998], [0.4, 6.693, 19.029], [0.419, 5.478, 20.806], [7.46, 1.895, 24.54], [3.957, 0.464, 23.011], [0.458, 4.338, 24.466], [5.651, 9.248, 20.396], [5.71, 9.55, 22.52], [2.207, 6.83, 22.701], [5.711, 3.046, 24.105], [2.209, 1.578, 22.716], [0.378, 0.216, 20.757], [5.706, 6.824, 22.708], [4.04, 0.215, 20.85], [2.204, 9.554, 22.515], [9.209, 4.303, 22.515], [2.209, 3.049, 24.101], [5.709, 1.574, 22.723], [4.152, 1.383, 19.069], [9.126, 2.654, 18.788], [9.207, 1.578, 22.719], [7.458, 0.461, 23.012], [6.061, 8.014, 18.715], [3.937, 4.838, 16.986], [3.259, 7.561, 16.0], [2.205, 8.294, 24.094], [5.984, 5.43, 18.75], [5.629, 4.129, 20.389], [0.455, 5.713, 22.993], [7.461, 4.336, 24.473], [9.2, 9.553, 22.518], [9.236, 4.047, 20.397], [2.059, 4.291, 17.015], [0.457, 7.142, 24.52], [1.88, 3.473, 15.129], [7.453, 2.972, 20.734], [7.016, 4.173, 16.265], [4.413, 6.688, 17.979], [0.665, 5.822, 16.913], [6.447, 6.085, 12.006], [0.103, 4.778, 13.945], [4.826, 7.609, 14.695], [3.996, 5.336, 20.89], [2.835, 10.29, 14.713], [0.986, 6.903, 15.0], [5.063, 0.817, 12.186], [3.899, 8.235, 20.253], [5.027, 0.929, 15.288], [0.454, 8.127, 20.59], [2.134, 9.822, 12.839], [2.022, 9.806, 16.881], [5.818, 6.879, 16.355], [8.512, 9.634, 16.388], [3.943, 1.154, 16.991], [5.809, 0.178, 18.944], [0.514, 8.693, 15.867]]}, "structure_after_r2SCAN": {"cell_angstrom": [10.5, 10.5, 30.0], "elements": "O O Si O Si O O O O O Si Si O O O O O O O Si O O Si O O O O O Si O O O O Si O Si O Si O O Si O O O Si O O O Si O Si Si Si Si Si O O O O O O O O O Si Si Si Si O Si O Si O O O Hf O O O O O O O Hf Hf O O O O O Hf Hf O O O O O O Hf Hf O O Hf O Hf O O Hf Hf O Hf Hf O O Hf O Hf O O Hf O O O O O O Hf O Hf O O Hf O O O Hf O Hf Hf O O Hf Hf O O O Ra Po O O O Po O O Po O O Po O Po Po O Ra O O O", "tags": "1110110010000111110001001100101010111010100110110100000000110000011111112122121211122221112122111121111112211221122212222121222211221112112221121111111111111111111111", "positions_angstrom": [[4.078, 8.861, 12.074], [10.177, 4.763, 9.701], [2.238, 0.437, 9.686], [2.556, 7.418, 8.93], [1.156, 3.466, 13.617], [1.423, 1.473, 10.646], [2.048, 0.667, 8.103], [3.734, 3.728, 6.17], [1.512, 9.535, 10.078], [0.396, 8.59, 7.886], [4.088, 7.032, 8.58], [5.14, 9.681, 7.051], [4.251, 5.845, 7.492], [2.097, 3.88, 12.364], [7.852, 4.741, 13.933], [9.481, 5.855, 11.998], [0.206, 7.298, 10.117], [4.12, 5.212, 11.64], [7.866, 5.01, 7.78], [4.957, 4.532, 6.854], [5.914, 10.472, 8.252], [8.242, 10.482, 9.522], [1.022, 4.642, 8.743], [4.654, 8.32, 7.79], [6.658, 1.856, 10.65], [6.137, 9.278, 10.456], [7.579, 8.41, 8.081], [7.849, 2.363, 8.52], [0.102, 1.3, 11.693], [9.134, 9.117, 6.009], [0.384, 2.171, 13.04], [1.551, 3.405, 7.831], [6.905, 4.463, 10.074], [1.189, 8.236, 9.234], [5.705, 3.35, 12.64], [9.608, 6.148, 10.439], [10.498, 10.308, 12.253], [7.139, 3.821, 8.6], [7.637, 7.977, 20.653], [9.204, 5.132, 5.638], [3.065, 4.126, 11.106], [6.347, 9.361, 5.975], [3.873, 10.435, 6.378], [2.271, 4.728, 9.818], [5.382, 4.97, 12.658], [7.524, 7.031, 5.894], [4.009, 2.813, 10.746], [1.644, 7.832, 13.108], [2.306, 0.413, 6.52], [3.788, 0.116, 10.038], [7.704, 5.474, 6.232], [7.001, 9.549, 9.076], [0.225, 5.644, 6.025], [2.143, 3.384, 6.29], [7.676, 8.526, 6.456], [5.615, 3.677, 8.071], [6.231, 4.824, 5.825], [2.024, 1.841, 5.786], [5.312, 6.675, 9.646], [9.323, 1.899, 10.868], [0.423, 7.21, 5.569], [0.58, 5.734, 7.619], [1.295, 9.807, 5.854], [1.266, 4.502, 5.46], [0.193, 8.676, 6.294], [6.643, 6.055, 10.392], [9.172, 5.465, 13.539], [8.065, 1.536, 9.926], [8.103, 6.701, 10.036], [5.351, 2.246, 11.504], [4.968, 5.343, 14.158], [4.809, 9.943, 11.152], [9.329, 6.604, 22.56], [6.918, 1.268, 16.117], [7.58, 9.357, 24.333], [5.832, 8.068, 23.954], [9.481, 6.808, 14.48], [2.334, 4.085, 22.37], [7.558, 5.229, 20.747], [4.083, 1.674, 24.392], [1.836, 8.115, 18.333], [0.608, 2.723, 20.416], [9.276, 7.773, 18.593], [9.336, 2.826, 23.958], [0.581, 0.24, 22.859], [5.837, 4.076, 22.373], [0.585, 1.674, 24.387], [2.411, 0.138, 18.876], [5.906, 2.527, 18.677], [3.968, 2.694, 20.275], [9.33, 8.069, 23.952], [9.358, 9.12, 20.269], [4.077, 9.359, 24.328], [7.581, 6.917, 24.38], [9.281, 5.252, 18.774], [0.586, 0.46, 16.963], [5.748, 9.356, 15.372], [2.258, 5.31, 18.754], [7.581, 5.485, 22.853], [7.555, 1.319, 19.187], [7.589, 0.013, 20.753], [9.157, -0.028, 18.742], [7.698, 6.576, 19.248], [2.031, 2.721, 18.307], [2.33, 9.062, 20.216], [4.078, 6.919, 24.379], [4.081, 4.114, 24.325], [2.327, 3.945, 20.254], [0.459, 1.257, 18.922], [0.577, 9.36, 24.324], [4.08, 5.488, 22.853], [0.53, 6.516, 18.916], [0.556, 5.261, 20.664], [7.585, 1.672, 24.394], [4.082, 0.24, 22.866], [0.583, 4.115, 24.321], [5.796, 9.063, 20.26], [5.835, 9.327, 22.375], [2.332, 6.607, 22.556], [5.836, 2.823, 23.96], [2.334, 1.355, 22.571], [0.506, -0.0, 20.616], [5.831, 6.601, 22.563], [4.16, -0.015, 20.71], [2.329, 9.33, 22.37], [9.334, 4.08, 22.37], [2.334, 2.826, 23.956], [5.834, 1.352, 22.578], [4.252, 1.189, 18.968], [9.251, 2.47, 18.65], [9.332, 1.355, 22.574], [7.583, 0.238, 22.866], [6.177, 7.811, 18.603], [4.059, 4.668, 16.889], [3.283, 7.386, 15.866], [2.33, 8.071, 23.949], [6.082, 5.261, 18.649], [5.75, 3.911, 20.262], [0.58, 5.49, 22.848], [7.586, 4.113, 24.328], [9.325, 9.33, 22.373], [9.356, 3.838, 20.25], [2.2, 4.133, 16.918], [0.582, 6.919, 24.375], [1.946, 3.372, 15.023], [7.574, 2.745, 20.581], [6.788, 4.046, 16.156], [4.527, 6.516, 17.995], [0.813, 5.689, 16.782], [6.414, 6.062, 12.002], [0.04, 4.601, 13.916], [4.886, 7.432, 14.672], [4.128, 5.145, 20.71], [2.819, 10.159, 14.623], [1.022, 6.762, 14.922], [5.05, 0.762, 12.152], [4.036, 8.021, 20.068], [5.196, 0.77, 15.269], [0.577, 7.92, 20.474], [2.112, 9.692, 12.774], [2.113, 9.665, 16.738], [5.887, 6.772, 16.273], [8.562, 9.359, 16.302], [4.023, 0.959, 16.882], [5.911, -0.013, 18.804], [0.592, 8.53, 15.772]]}, "run_times": ["melt and quench of 2 cells with the learned potential PET-MAD, 64 runs (166 atoms): 2,063 to 6,003 s each on 4 vCPUs (AMD EPYC, Intel Xeon).", "r²SCAN relaxation, 128 runs (166 atoms): 557 to 3,109 s each on 16 vCPUs (AMD EPYC, Intel Xeon).", "HSE06 single point, 4 runs (166 atoms): 847 to 1,569 s each on 16 vCPUs (AMD EPYC, Intel Xeon)."]}